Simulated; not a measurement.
{"formula": "Sr3Au4Al2", "space_group": "C2/m", "property": "orbital make-up of the electronic states", "method": {"name": "r²SCAN, with Löwdin's projections of the states", "program": "our DFT code", "known_error": "In our tests on 61 crystals, our DFT code and VASP agreed within 0.05 eV on a centre and 1 point on a share nine times in ten, but another choice of orbitals often changes a share by 10 to 60% of itself, and typically moves a centre by 0.1 eV, or by 0.3 for an early metal's d and 0.7 for a metal's p."}, "notes": ["Our DFT code projects the states on free atoms' orbitals, made orthogonal by Löwdin's method, and our own script averages over energy, so counts and shares are approximate.", "A shell's centre is the mean energy of the middle 80% of its filled states, over all its element's atoms, and its marks are the means around their 10% and 90% points. Its count includes its share of the bonds, so a formally empty shell has one too.", "Energies are from the Fermi level, and states are counted down to −12 eV, or −17 for Al 3p. A shell may have gaps between its marks, so its centre is a mean and needn't be a level. Weight in a distant band can pull a mark far out, and the centre too.", "Densities of states are of both spins, and are converged to about 5%, except beside narrow peaks and in dips. Those at the Fermi level are averaged over about 0.1 eV, so beside a steep edge they take in its tail.", "The rest of the states lies in shells that aren't named, such as most elements' outer s, or in no orbital, as between the atoms. Most metals' empty p shells aren't projected on, so their neighbours' counts and shares take in part of that weight.", "The empty d shell of Sr is projected on for the shares, and not for the counts.", "The d shell of Sr is wide enough to take in part of the neighbours' states, so its weight at the Fermi level can be too high.", "These states are calculated without spin–orbit coupling, which would split Au 5d."], "values": {"filled_shells": {"Au 5d": {"electrons_per_atom": 9.8, "centre_eV": -4.87, "lower_mark_eV": -5.6, "upper_mark_eV": -4.0}, "Al 3p": {"electrons_per_atom": 2.7, "centre_eV": -2.66, "lower_mark_eV": -5.9, "upper_mark_eV": -0.2}}, "states_at_the_fermi_level_per_eV_per_atom": 0.57, "mean_states_per_eV_per_atom_in_ranges_from_the_fermi_level": {"−1.5 to 0 eV": 0.4, "−0.3 to 0 eV": 0.53, "0 to 0.3 eV": 0.48, "0 to 1.5 eV": 0.48}, "shares_at_the_fermi_level_percent": {"Al 3p": 36, "Sr 4d": 33, "Au 5d": 6, "the rest": 25}, "states_at_the_fermi_level_per_eV_per_atom_of_its_element": {"Sr 4d": 0.56, "Au 5d": 0.076, "Al 3p": 0.93}}, "structure": {"cell": {"a": 11.662, "b": 4.6, "c": 9.052, "beta": 112.3}, "sites": [["Sr", "2a", 0, 0, 0], ["Sr", "4i", 0.3754, 0, 0.3049], ["Au", "4i", 0.1104, 0, 0.4142], ["Au", "4i", 0.2794, 0, 0.9183], ["Al", "4i", 0.3255, 0, 0.6584]], "relaxed_in": "r²SCAN", "starting_structure": "a calculated one from the Alexandria database"}, "ground_state": {"method": "r²SCAN", "program": "our DFT code", "energy_above_hull_meV_per_atom": 23, "magnetic_order": "none"}, "notes_on_the_results": {"notes": ["Within 1.5 eV of the Fermi level the density of states, per eV and atom and averaged over about 0.1 eV, is highest (0.63) at +0.55 eV. Within 1.5 eV of the Fermi level it is lowest (0.30) at the lower end of that range."]}, "run_times": {"this_property": ["Our DFT code, r²SCAN single point with density of states, 2 runs (9 atoms, 9×9×9 k-mesh, 16×16×16 k-mesh for the density of states): 95 s to 1.8 min each on 16 vCPUs (AMD EPYC).", "Of these, the runs added for the analysis of the shells (methods run: r²SCAN) used 25 vCPU-minutes.", "Of these, the runs added for the analysis of the Fermi level (methods run: r²SCAN) used 28 vCPU-minutes.", "A calculation may also rest on runs that weren't added for it."]}}